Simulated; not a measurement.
{"formula": "PtO2", "space_group": "Pnnm", "property": "Seebeck coefficient against doping and temperature", "of": {"carriers": "holes"}, "method": {"name": "Boltzmann equation at a constant relaxation time, on HSE06's bands with spin–orbit coupling, as our own script fitted them to its levels and r²SCAN's", "program": "The DFT code and BoltzTraP2 26.3.1", "known_error": "In our tests on 16 doped crystals with gaps under 1 eV in r²SCAN, it missed 66 measured coefficients by 20 μV/K in the median, and nine in ten by under 70."}, "notes": ["BoltzTraP2 interpolated the bands from 500 k-points that symmetry leaves distinct, and misses further points near the edges by about 2 meV.", "Each mass is that of one parabolic band with as many holes and the same conductivity or Seebeck coefficient.", "The values without an axis are for grains of all orientations side by side.", "While one sign of carrier conducts, the coefficient depends on how the relaxation time changes with energy, and not on its length. The second set of values has scattering in proportion to the density of states, which in doped crystals missed measurements by more, nearly always falling short, and sometimes had the wrong sign.", "Doping only moves the Fermi level in the static crystal's bands, which is crude at 10²¹ per cm³. Phonon drag and polarons are left out, and whether the crystal can be so doped or so heated isn't calculated.", "The remaining notes are on the crystal's structure and ground state.", "The measured crystal that matches it was made under high pressure, and may be only metastable at normal pressure."], "caution": "Some of these results are doubtful; see the notes after them.", "values": {"net_doping_per_cm3": [1e+18, 1e+19, 1e+20, 1e+21], "seebeck_coefficient_microvolt_per_K": {"300 K": [730, 532, 337, 160], "600 K": [819, 621, 423, 230], "900 K": [861, 663, 465, 268]}, "seebeck_coefficient_with_scattering_by_density_of_states_microvolt_per_K": {"300 K": [644, 447, 255, 103], "600 K": [766, 567, 371, 188], "900 K": [824, 626, 428, 236]}, "seebeck_coefficient_by_axis_microvolt_per_K": {"a": {"300 K": [754, 556, 360, 179], "600 K": [838, 640, 442, 247], "900 K": [878, 680, 482, 284]}, "b": {"300 K": [701, 503, 308, 133], "600 K": [791, 593, 395, 204], "900 K": [838, 640, 442, 247]}, "c": {"300 K": [757, 558, 362, 178], "600 K": [830, 631, 433, 236], "900 K": [862, 664, 466, 268]}}, "conductivity_over_relaxation_time_1e18_per_ohm_m_s": {"300 K": [0.013, 0.13, 1.3, 12], "600 K": [0.011, 0.11, 1.0, 10], "900 K": [0.009, 0.09, 0.9, 8.7]}, "conductivity_over_relaxation_time_by_axis_1e18_per_ohm_m_s": {"a": {"300 K": [0.013, 0.13, 1.3, 13], "600 K": [0.012, 0.12, 1.2, 12], "900 K": [0.011, 0.11, 1.1, 11]}, "b": {"300 K": [0.018, 0.18, 1.8, 14], "600 K": [0.011, 0.11, 1.1, 10], "900 K": [0.0087, 0.086, 0.86, 8.1]}, "c": {"300 K": [0.0088, 0.088, 0.88, 8.8], "600 K": [0.0081, 0.081, 0.81, 7.9], "900 K": [0.0071, 0.071, 0.71, 6.9]}}, "fermi_level_below_the_valence_band_top_eV": {"300 K": [-0.15, -0.09, -0.03, 0.04], "600 K": [-0.37, -0.25, -0.13, 0.0], "900 K": [-0.61, -0.43, -0.25, -0.06]}, "conductivity_mass_in_electron_masses": {"300 K": [2.1, 2.1, 2.1, 2.4], "600 K": [2.7, 2.7, 2.7, 2.8], "900 K": [3.1, 3.1, 3.1, 3.2]}, "seebeck_mass_in_electron_masses": {"300 K": [6.3, 6.3, 6.3, 6.7], "600 K": [6.2, 6.2, 6.2, 6.2], "900 K": [5.8, 5.8, 5.8, 5.7]}, "highest_power_factor_over_relaxation_time_1e10_W_per_m_K2_s": {"300 K": 30, "600 K": 53, "900 K": 63}, "doping_at_that_power_factor_per_cm3": {"300 K": 1e+21, "600 K": 1e+21, "900 K": 1e+21}, "seebeck_coefficient_at_that_power_factor_microvolt_per_K": {"300 K": 160, "600 K": 230, "900 K": 268}, "gap_of_these_bands_eV": 2.04}, "structure": {"cell": {"a": 4.53, "b": 4.51, "c": 3.147}, "sites": [["Pt", "2a", 0, 0, 0], ["O", "4g", 0.2621, 0.3578, 0]], "relaxed_in": "r²SCAN", "starting_structure": "a measured one from the Crystallography Open Database"}, "ground_state": {"method": "r²SCAN", "program": "dft", "energy_above_hull_meV_per_atom": 0, "magnetic_order": "none"}, "notes_on_the_results": {"notes": ["The bands are r²SCAN's, corrected by a fit to HSE06's own levels at 90 k-points. Near the edges the fit misses a point that is left out of it by about 7 meV, on average.", "The bands have a gap of 2.04 eV, against a gap of 0.82 eV in r²SCAN with spin–orbit coupling.", "Within 0.3 eV of their top, the valence bands have maxima at a point near k = (0, 0.21, 0) (2 valleys), at a point near k = (0, 0.2, 0.5) (2 valleys, 0.01 eV lower) and at a point near k = (0.23, 0, 0) (2 valleys, 0.07 eV lower). Here k is in the reciprocal axes of the conventional cell. Valleys with a barrier of under 15 meV between them count as one.", "The highest power factor is sought among the dopings of 10¹⁷ to 10²¹ per cm³ that give the coefficient the carriers' own sign, and leave the Fermi level within 0.5 eV of the gap. At 300, 600 and 900 K it is still rising at one of those limits.", "The remaining notes are on the crystal's structure and ground state.", "In our tests on compounds of Rh, Ir, Pd, Pt or Au with oxygen or a halogen, so narrow a gap in r²SCAN was typically 45 to 65% narrower than HSE06's, which may itself be too wide."]}, "run_times": {"this_property": ["r²SCAN+SOC single point with band energies, 5 runs (6 atoms, 280 k-points): from 5 s (bands at 53 k-points) to 12 s (bands at 149 k-points) on 16 vCPUs (AMD EPYC), summing to 44 s.", "r²SCAN+SOC single point with band energies, 2 runs (6 atoms, 280 k-points): 15 s (bands at 28 k-points) and 16 s (bands at 35 k-points) on 4 vCPUs (AMD EPYC).", "Gaussian-process model of a hybrid's correction to the bands, 4 runs: 2 s each on 4 vCPUs (AMD EPYC), summing to 8 s.", "HSE06+SOC single point with band energies, 3 runs (6 atoms, 108 k-points, light settings): from 36 s to 40 s (both of those: bands at 19 k-points) on 16 vCPUs (AMD EPYC), summing to 1.9 min.", "BoltzTraP2, band interpolation and Boltzmann transport (6 atoms, 5 bands, 500 irreducible k-points): 9 s on 4 vCPUs (AMD EPYC).", "BoltzTraP2, band interpolation and search for valleys (6 atoms, 5 bands, 500 irreducible k-points): 7 s on 4 vCPUs (AMD EPYC).", "Together these used 46 vCPU-minutes."]}}